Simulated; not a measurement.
{"material": "amorphous SiO₂/largely crystalline HfO₂ with an oxide layer of 50% Ce and 50% Nb", "family": "dipole layers between amorphous silica and largely crystalline hafnia", "design": {"dopant": "Nb", "codopant": "Ce", "share": 50}, "added_cations_1e14_per_cm2": {"Ce": 3.63, "Nb": 3.63}, "method": "Learned potentials made this structure. NEP89 quenched the two films, and PET-MAD relaxed them, and then, with every mass set to 25 u, melted the middle of the stack at 5000 K, held it at 3200 K for 4.5 ps, cooled it to 1400 K in 9 ps and then to 100 K, and relaxed it. r²SCAN at 500 eV (PAW, Γ point, dipole correction) then relaxed it for up to 12 steps, towards 0.12 eV/Å. Atoms tagged 0 stayed where the potentials put them, and those tagged 2 moved as one body. The undoped stacks' and crystalline oxides' values were calculated beforehand in the DFT code, with the same PAW files. A threshold shift is the vacuum step of a blank, which is the same stack with a layer of HfO₂, less this stack's.", "check_against_measurements": "This method missed its check: for six elements, differences between mean shifts were 0.32 V off, where 0.25 was allowed and predicting no change gives 0.44. That supports a large change's direction, and not its size. The other quantities are unchecked. No measured shift was compared for Ce. No measured shift was compared for Nb.", "limits": "There is no silicon channel, gate metal or fixed charge, and the layer was put at the interface by hand. The potentials have no explicit long-range electrostatics. PET-MAD's energies favour large dipoles more than r²SCAN's do, so it probably exaggerates differences between layers. The slab's free faces can set its gap. The melt's height is fixed by an assumed volume for each oxide, which the added thickness mostly repeats.", "note": "This is one small glass. Its step scatters from glass to glass by 0.6 to 1.2 V, depending on the layer, so only the mean of many is a prediction. A state's shares are as the DFT code divides it among the atoms, and another division would give other shares.", "zero_of_the_shifts": "The blank only adds HfO₂ to HfO₂, which should shift nothing, yet its vacuum step lies 0.26 ± 0.05 V from that of the stack with no layer, for an unknown cause. So the zero of these shifts is unsure by about that much, and those from the blank were mostly more negative than the measured ones.", "threshold_shift_of_all_cells_V": {"mean": -0.477, "standard_error": 0.052, "cells": 123, "mean_from_the_stack_with_no_layer": -0.204}, "r2SCAN": {"vacuum_step_hafnia_less_silica_eV": -0.799, "slab_gap_eV": 0.869, "highest_filled_state_shares": {"O": 0.95, "Si": 0.0, "Hf": 0.05, "Ce": 0.0, "Nb": 0.0}, "lowest_empty_state_shares": {"O": 0.04, "Si": 0.0, "Hf": 0.0, "Ce": 0.96, "Nb": 0.0}, "threshold_shift_V": -0.823, "largest_force_left_eV_per_angstrom": 0.108, "dopants": {"Ce": {"effective_coordination_number": 4.0, "oxygen_bond_angstrom": 2.182, "share_of_its_oxygens_on_Si": 0.41, "share_of_its_oxygens_on_Hf": 0.53}, "Nb": {"effective_coordination_number": 4.98, "oxygen_bond_angstrom": 1.923, "share_of_its_oxygens_on_Si": 0.5, "share_of_its_oxygens_on_Hf": 0.28}}, "Si_O_Si_bridges": 40, "oxygens_on_one_Si": 17, "O_O_bonds": 0}, "structure_from_the_learned_potentials": {"cell_angstrom": [10.5, 10.5, 30.0], "elements": "O Si O Si O O O Si Si Si Si O O O O O O O Si O O O O O O O O Si Si O O O Si Si Si Si O O O O O Si O Si Si O O Si O O O Si Si Si O O Si O O O O O O O O O O Si Si O O Si O O O O Hf O Hf O Hf O O O O O O O Hf O O O O Hf O Hf Hf Hf Hf Hf O O O O O O O O Hf Hf O O O O O O O O Hf Hf O O Hf O Hf O O Hf O Hf O Hf O O Hf O Hf O Hf Hf O Hf O O O O O O Ce O Nb Ce O O O Ce O O O O O O O Ce Nb O Nb Nb O O", "tags": "11100011011101111000110011011101001011001111000111100000000100000100000112211211111112122112122122112222121111211122211212222222211211212212112211111111111111111111111111", "positions_angstrom": [[3.647, 2.535, 14.588], [1.569, 4.305, 11.526], [6.353, 2.666, 9.846], [8.991, 2.382, 6.54], [5.299, 9.043, 7.439], [9.316, 6.219, 5.454], [2.833, 9.338, 20.274], [8.888, 0.587, 11.765], [4.609, 7.704, 8.022], [9.45, 2.007, 14.537], [6.239, 3.358, 11.323], [1.578, 9.91, 9.662], [9.418, 9.768, 7.801], [7.814, 3.633, 11.723], [6.92, 5.8, 9.901], [1.769, 8.617, 11.835], [4.092, 5.462, 9.626], [3.86, 3.095, 8.327], [1.38, 1.75, 6.898], [6.755, 5.609, 5.446], [1.88, 5.847, 11.97], [4.986, 7.638, 9.601], [10.026, 8.776, 5.452], [5.055, 3.831, 6.187], [6.248, 2.714, 15.017], [8.536, 1.309, 10.335], [8.08, 2.36, 7.893], [5.341, 6.119, 10.457], [9.058, 4.663, 11.628], [8.677, 5.89, 12.633], [10.437, 7.407, 7.651], [5.397, 2.215, 12.221], [5.292, 5.45, 6.12], [2.692, 6.386, 6.47], [2.54, 0.683, 9.51], [8.342, 5.941, 9.079], [10.192, 8.046, 13.136], [9.383, 5.35, 10.139], [0.071, 2.704, 6.812], [8.96, 0.892, 5.835], [1.971, 4.074, 9.972], [9.121, 0.974, 17.481], [10.5, 3.966, 11.874], [0.735, 9.42, 10.922], [9.948, 10.167, 6.303], [8.339, 5.241, 7.638], [8.464, 3.611, 5.62], [7.419, 1.633, 9.19], [10.442, 0.108, 11.663], [1.866, 4.208, 19.057], [7.666, 0.267, 17.746], [4.161, 2.634, 6.805], [5.199, 0.071, 7.954], [8.218, 5.172, 6.02], [0.951, 0.298, 6.3], [2.693, 2.35, 6.133], [10.4, 7.28, 6.02], [2.547, 5.174, 7.564], [3.906, 0.121, 8.932], [10.091, 8.488, 10.188], [8.208, 7.57, 8.92], [5.4, 6.366, 7.486], [3.919, 6.022, 5.436], [6.625, 0.3, 8.661], [1.715, 1.569, 8.462], [2.424, 3.409, 12.576], [4.995, 1.237, 6.827], [9.597, 8.398, 8.651], [3.162, 4.442, 8.891], [3.12, 7.67, 7.364], [1.366, 6.71, 5.619], [4.861, 2.075, 15.579], [8.262, 6.454, 19.288], [1.826, 9.706, 24.56], [1.827, 6.208, 24.564], [9.037, 0.974, 15.794], [2.644, 4.054, 20.909], [1.824, 2.705, 24.56], [5.443, 2.845, 18.758], [5.296, 0.793, 19.054], [3.838, 0.58, 20.455], [0.212, 6.374, 20.809], [2.843, 6.024, 20.644], [5.605, 6.387, 20.995], [10.469, 0.206, 18.0], [4.231, 4.458, 22.55], [5.29, 9.592, 20.888], [9.48, 4.464, 22.549], [2.976, 7.957, 24.135], [4.015, 2.698, 20.333], [0.302, 9.532, 20.816], [9.484, 7.956, 22.551], [2.92, 5.404, 16.261], [2.973, 0.956, 24.132], [6.752, 0.959, 22.747], [4.0, 7.695, 20.386], [0.39, 9.706, 23.03], [5.641, 6.208, 23.034], [9.534, 8.121, 20.511], [0.821, 2.353, 18.85], [9.477, 0.962, 22.547], [1.506, 4.458, 22.746], [9.517, 9.71, 24.498], [9.515, 2.71, 24.5], [7.11, 3.568, 17.586], [9.519, 6.208, 24.506], [7.918, 9.199, 20.237], [10.475, 7.995, 18.615], [3.543, 9.591, 15.242], [1.23, 6.149, 19.077], [6.756, 4.459, 22.744], [1.428, 2.704, 16.97], [6.675, 3.397, 20.271], [5.187, 4.99, 18.646], [4.227, 0.957, 22.55], [7.078, 6.207, 24.563], [4.268, 9.709, 24.508], [0.527, 2.246, 14.409], [9.082, 6.907, 17.491], [8.222, 0.958, 24.132], [2.611, 7.502, 18.536], [4.268, 6.205, 24.503], [8.227, 7.957, 24.134], [1.511, 7.957, 22.744], [2.973, 4.455, 24.134], [7.074, 2.71, 24.561], [6.758, 7.956, 22.746], [5.637, 2.709, 23.034], [7.077, 9.706, 24.561], [6.727, 5.293, 19.859], [8.421, 5.798, 15.849], [5.639, 9.707, 23.035], [5.063, 8.388, 15.72], [0.477, 5.983, 14.378], [0.388, 2.708, 23.031], [7.584, 7.961, 13.984], [8.225, 4.458, 24.133], [1.502, 0.957, 22.743], [1.533, 9.514, 18.612], [0.39, 6.209, 23.034], [7.299, 8.251, 17.374], [6.489, 9.539, 19.054], [4.233, 7.963, 22.553], [4.264, 2.707, 24.502], [8.785, 1.374, 13.178], [9.396, 2.375, 18.248], [5.115, 0.455, 15.562], [2.647, 7.942, 14.383], [7.147, 9.377, 15.683], [5.2, 7.961, 18.792], [1.464, 7.27, 13.163], [1.648, 3.854, 15.396], [2.859, 1.378, 10.933], [5.684, 7.064, 11.823], [3.353, 0.201, 13.454], [7.541, 7.816, 11.674], [8.79, 3.446, 14.886], [1.006, 2.807, 20.915], [2.47, 9.71, 16.841], [0.039, 5.586, 17.568], [9.446, 8.151, 15.831], [2.227, 0.926, 19.169], [5.86, 5.396, 15.776], [4.447, 6.525, 16.983], [9.226, 6.914, 14.416], [4.493, 2.632, 17.025], [3.583, 1.84, 12.652], [7.212, 4.122, 15.869], [5.364, 4.672, 11.448], [7.824, 9.868, 11.837]]}, "structure_after_r2SCAN": {"cell_angstrom": [10.5, 10.5, 30.0], "elements": "O Si O Si O O O Si Si Si Si O O O O O O O Si O O O O O O O O Si Si O O O Si Si Si Si O O O O O Si O Si Si O O Si O O O Si Si Si O O Si O O O O O O O O O O Si Si O O Si O O O O Hf O Hf O Hf O O O O O O O Hf O O O O Hf O Hf Hf Hf Hf Hf O O O O O O O O Hf Hf O O O O O O O O Hf Hf O O Hf O Hf O O Hf O Hf O Hf O O Hf O Hf O Hf Hf O Hf O O O O O O Ce O Nb Ce O O O Ce O O O O O O O Ce Nb O Nb Nb O O", "tags": "11100011011101111000110011011101001011001111000111100000000100000100000112211211111112122112122122112222121111211122211212222222211211212212112211111111111111111111111111", "positions_angstrom": [[3.861, 2.498, 14.512], [1.646, 4.282, 11.519], [6.418, 2.695, 9.838], [8.991, 2.382, 6.54], [5.299, 9.043, 7.439], [9.316, 6.219, 5.454], [3.188, 9.158, 20.186], [8.979, 0.545, 11.721], [4.609, 7.704, 8.022], [9.724, 1.888, 14.464], [6.29, 3.348, 11.328], [1.564, 9.871, 9.554], [9.418, 9.768, 7.801], [7.867, 3.636, 11.752], [6.931, 5.812, 9.918], [1.933, 8.59, 11.697], [4.108, 5.426, 9.646], [3.86, 3.095, 8.327], [1.38, 1.75, 6.898], [6.755, 5.609, 5.446], [2.035, 5.822, 11.891], [4.983, 7.617, 9.603], [10.026, 8.776, 5.452], [5.055, 3.831, 6.187], [6.498, 2.708, 14.813], [8.579, 1.289, 10.315], [8.08, 2.36, 7.893], [5.346, 6.098, 10.461], [9.125, 4.648, 11.607], [8.795, 5.914, 12.586], [10.437, 7.407, 7.651], [5.444, 2.167, 12.158], [5.292, 5.45, 6.12], [2.692, 6.386, 6.47], [2.526, 0.658, 9.492], [8.342, 5.941, 9.079], [10.464, 8.087, 13.119], [9.394, 5.314, 10.107], [0.071, 2.704, 6.812], [8.96, 0.892, 5.835], [1.978, 4.04, 9.955], [9.445, 0.834, 17.417], [10.571, 3.973, 11.876], [0.804, 9.354, 10.856], [9.948, 10.167, 6.303], [8.339, 5.241, 7.638], [8.464, 3.611, 5.62], [7.442, 1.623, 9.187], [10.52, 0.044, 11.6], [2.193, 4.026, 18.964], [7.992, 0.124, 17.687], [4.161, 2.634, 6.805], [5.199, 0.071, 7.954], [8.218, 5.172, 6.02], [0.951, 0.298, 6.3], [2.693, 2.35, 6.133], [10.4, 7.28, 6.02], [2.547, 5.174, 7.564], [3.906, 0.121, 8.932], [10.13, 8.418, 10.179], [8.208, 7.57, 8.92], [5.4, 6.366, 7.486], [3.919, 6.022, 5.436], [6.625, 0.3, 8.661], [1.715, 1.569, 8.462], [2.503, 3.396, 12.573], [4.995, 1.237, 6.827], [9.597, 8.398, 8.651], [3.162, 4.442, 8.891], [3.12, 7.67, 7.364], [1.366, 6.71, 5.619], [5.142, 2.034, 15.417], [8.596, 6.306, 19.128], [2.164, 9.481, 24.466], [2.165, 5.983, 24.47], [9.304, 0.874, 15.732], [2.993, 3.872, 20.821], [2.162, 2.48, 24.466], [5.784, 2.66, 18.644], [5.634, 0.612, 18.95], [4.182, 0.402, 20.36], [0.534, 6.149, 20.682], [3.165, 5.837, 20.559], [5.934, 6.169, 20.899], [10.79, 0.044, 17.898], [4.569, 4.233, 22.456], [5.628, 9.394, 20.788], [9.819, 4.238, 22.455], [3.315, 7.731, 24.042], [4.373, 2.518, 20.226], [0.649, 9.308, 20.685], [9.822, 7.73, 22.457], [3.169, 5.295, 16.15], [3.311, 0.731, 24.039], [7.09, 0.733, 22.653], [4.33, 7.492, 20.311], [0.729, 9.481, 22.936], [5.98, 5.982, 22.941], [9.868, 7.902, 20.416], [1.158, 2.179, 18.77], [9.816, 0.737, 22.454], [1.844, 4.233, 22.652], [9.855, 9.485, 24.404], [9.853, 2.485, 24.406], [7.435, 3.438, 17.406], [9.857, 5.982, 24.412], [8.257, 8.989, 20.156], [10.815, 7.819, 18.507], [3.835, 9.523, 15.169], [1.558, 5.952, 18.963], [7.094, 4.234, 22.65], [1.713, 2.582, 16.87], [7.047, 3.273, 20.081], [5.475, 4.828, 18.504], [4.565, 0.732, 22.456], [7.416, 5.982, 24.469], [4.606, 9.484, 24.414], [0.804, 2.046, 14.308], [9.424, 6.785, 17.365], [8.561, 0.733, 24.038], [2.955, 7.312, 18.462], [4.606, 5.98, 24.41], [8.565, 7.732, 24.04], [1.849, 7.732, 22.65], [3.312, 4.23, 24.04], [7.413, 2.484, 24.467], [7.096, 7.731, 22.652], [5.976, 2.484, 22.94], [7.415, 9.481, 24.467], [7.033, 5.16, 19.673], [8.72, 5.736, 15.706], [5.977, 9.481, 22.941], [5.376, 8.354, 15.666], [0.711, 5.982, 14.266], [0.726, 2.483, 22.937], [7.798, 7.97, 13.902], [8.563, 4.233, 24.04], [1.84, 0.732, 22.65], [1.847, 9.341, 18.578], [0.728, 5.984, 22.94], [7.607, 8.152, 17.288], [6.825, 9.345, 18.994], [4.571, 7.738, 22.459], [4.603, 2.482, 24.408], [8.935, 1.314, 13.145], [9.722, 2.225, 18.192], [5.412, 0.412, 15.368], [2.97, 7.885, 14.261], [7.414, 9.339, 15.634], [5.559, 7.735, 18.714], [1.723, 7.276, 13.067], [1.81, 3.779, 15.315], [2.826, 1.321, 10.931], [5.66, 7.063, 11.832], [3.494, 0.145, 13.413], [7.514, 7.798, 11.687], [9.156, 3.366, 14.826], [1.378, 2.6, 20.82], [2.813, 9.531, 16.788], [0.374, 5.447, 17.404], [9.694, 8.114, 15.745], [2.563, 0.75, 19.078], [6.17, 5.351, 15.689], [4.709, 6.406, 16.887], [9.487, 6.907, 14.303], [4.845, 2.504, 16.907], [3.641, 1.784, 12.612], [7.511, 4.048, 15.719], [5.412, 4.663, 11.466], [7.898, 9.836, 11.794]]}, "run_times": ["melt and quench of 2 cells with the learned potential PET-MAD, 64 runs (170 atoms): 2,594 to 6,460 s each on 4 vCPUs (AMD EPYC, Intel Xeon).", "r²SCAN relaxation, 128 runs (170 atoms): 470 to 13,228 s each on 16 vCPUs (AMD EPYC, Intel Xeon).", "HSE06 single point, 4 runs (170 atoms): 803 to 1,091 s each on 16 vCPUs (AMD EPYC)."]}